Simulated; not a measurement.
{"formula": "C10H9Cl2HgN3", "space_group": "P-1", "property": "relaxed structure and formation energy", "method": {"name": "r²SCAN+rVV10", "program": "dft", "known_error": "On molecular and organic crystals with hydrogen in our tests, none with a Hubbard U, it put 14 formation energies 0.1 eV per atom below their measured enthalpies, and made volumes 5% too small, on average. Its competing phases and elements may have used any of our builds. Put on one zero, their energies agreed within 0.13 meV per atom in nine of ten, but about one magnetic run in fifty ended in another state."}, "notes": ["DFT took every step of the relaxation. No distortion of lower symmetry was looked for, except any that an order of spins or orbitals brings, so the crystal may be unstable against one.", "The values with spin–orbit coupling rest on a further run, with no atom moved. All the others leave it out.", "The hull is built from a list of measured and predicted phases of these elements, in the same method. Most of those were relaxed by a learned potential and then loosely by DFT, which in a few left the potential's cell as it was.", "The formation energy leaves out zero-point energy, which matters with so much hydrogen, and in our tests those of compounds rich in N–H bonds lay 0.06 to 0.19 eV per atom below their measured enthalpies.", "The cohesive energy is relative to free atoms, and not to free molecules.", "An organic compound can lie far above the hull and still keep, since its bonds change only over high barriers.", "The groups are judged by their atoms' distances, and leave out bonds to metals.", "A label such as C1 counts that element's sites, in the structure's order.", "Our list of phases has no other structure of this formula, so none was compared.", "In a crystal of molecules, the gap in r²SCAN+rVV10 was typically 35 to 45% narrower than by G₀W₀ in our tests."], "caution": "Some of these results are doubtful; see the notes after them.", "structure": {"cell": {"a": 8.195, "b": 8.3, "c": 9.362, "alpha": 110.51, "beta": 106.98, "gamma": 94.04}, "sites": [["Hg", "2i", 0.2192, 0.1972, 0.0798], ["C", "2i", 0.1256, 0.8106, 0.3761], ["C", "2i", 0.1228, 0.6767, 0.4334], ["C", "2i", 0.1588, 0.7806, 0.2341], ["C", "2i", 0.1522, 0.5179, 0.3427], ["C", "2i", 0.1887, 0.6151, 0.1489], ["C", "2i", 0.2788, 0.4695, 0.9016], ["C", "2i", 0.3288, 0.5191, 0.789], ["C", "2i", 0.3378, 0.1933, 0.7908], ["C", "2i", 0.3828, 0.3996, 0.6764], ["C", "2i", 0.3866, 0.2316, 0.6758], ["N", "2i", 0.1829, 0.4857, 0.2025], ["N", "2i", 0.2242, 0.5954, 0.0094], ["N", "2i", 0.2842, 0.3086, 0.9018], ["H", "2i", 0.1044, 0.9388, 0.4427], ["H", "2i", 0.1013, 0.6966, 0.5466], ["H", "2i", 0.1668, 0.8839, 0.1896], ["H", "2i", 0.1515, 0.4087, 0.3806], ["H", "2i", 0.2134, 0.7034, 0.982], ["H", "2i", 0.3267, 0.6512, 0.7935], ["H", "2i", 0.341, 0.0654, 0.7967], ["H", "2i", 0.4241, 0.437, 0.5906], ["H", "2i", 0.4294, 0.1342, 0.5901], ["Cl", "2i", 0.091, 0.8869, 0.8542], ["Cl", "2i", 0.4458, 0.1653, 0.3008]], "relaxed_in": "r²SCAN+rVV10", "before_relaxation": {"source": "a measured one from the Crystallography Open Database", "space_group": "P-1", "cell": {"a": 8.027, "b": 8.613, "c": 9.612, "alpha": 110.61, "beta": 98.96, "gamma": 96.86}, "sites": [["Hg", "2i", 0.2115, 0.2465, 0.1383], ["C", "2i", 0.1312, 0.8591, 0.3713], ["C", "2i", 0.1428, 0.7553, 0.4537], ["C", "2i", 0.1493, 0.7975, 0.2231], ["C", "2i", 0.1758, 0.5982, 0.3836], ["C", "2i", 0.1848, 0.6352, 0.1597], ["C", "2i", 0.2674, 0.4531, 0.9151], ["C", "2i", 0.3045, 0.4711, 0.7836], ["C", "2i", 0.3524, 0.1931, 0.8444], ["C", "2i", 0.3715, 0.3449, 0.6842], ["C", "2i", 0.3935, 0.2066, 0.7156], ["N", "2i", 0.1944, 0.5364, 0.2382], ["N", "2i", 0.2047, 0.5833, 0.011], ["N", "2i", 0.2876, 0.3143, 0.9439], ["H", "2i", 0.1115, 0.9683, 0.4157], ["H", "2i", 0.1285, 0.792, 0.5537], ["H", "2i", 0.1379, 0.8635, 0.1649], ["H", "2i", 0.1862, 0.5294, 0.4393], ["H", "2i", 0.186, 0.662, 0.964], ["H", "2i", 0.2849, 0.5656, 0.7627], ["H", "2i", 0.3694, 0.0976, 0.8648], ["H", "2i", 0.4006, 0.3559, 0.5977], ["H", "2i", 0.4365, 0.1208, 0.6498], ["Cl", "2i", 0.0856, 0.855, 0.8552], ["Cl", "2i", 0.4456, 0.183, 0.2818]]}}, "values": {"formation_energy_eV_per_atom": -0.118, "energy_above_hull_meV_per_atom": 244, "cohesive_energy_eV_per_atom": 4.75, "band_gap_eV": 2.72, "gap_is_direct": false, "least_direct_gap_eV": 2.91, "density_g_per_cm3": 2.63, "volume_Å3_per_atom": 11.19, "magnetic_order": "none", "formation_energy_with_spin_orbit_eV_per_atom": -0.117, "band_gap_with_spin_orbit_eV": 2.72, "least_direct_gap_with_spin_orbit_eV": 2.91, "covalent_groups_of_non_metals_per_formula_unit": {"C10H9N3": 1}, "dimensions_of_bonding": 0, "is_polar": false, "nearest_neighbours_Å": {"N–H": 1.02, "C–H": 1.08, "C–N": 1.34, "Hg–N": 2.33, "H–Cl": 2.35, "Hg–Cl": 2.45}, "neighbours": {"Hg": "2 N at 2.33 and 2.35 Å and 3 Cl (1 at 2.45, 1 at 2.59 and 1 at 2.88 Å) [HgN₂Cl₃ square pyramid]", "C1, C2, C3, C7, C9 and C10": "1 H at 1.08 Å and 2 C at 1.38 to 1.41 Å (C–C–C 118 to 119°)", "C4 and C8": "1 H at 1.08 Å, 1 N at 1.35 Å and 1 C at 1.38 Å (N–C–C 123 to 124°)", "C5 and C6": "2 N at 1.34 to 1.38 Å and 1 C at 1.41 Å", "N1 and N3": "2 C at 1.34 to 1.35 Å (119° apart) and 1 Hg at 2.33 to 2.35 Å", "N2": "1 H at 1.02 Å and 2 C at 1.38 Å (C–N–C 136°)", "H1, H2, H3, H4, H6, H7, H8 and H9": "1 C at 1.08 Å", "H5": "1 N at 1.02 Å, facing 1 Cl at 2.35 Å (N–H···Cl 159°)", "Cl1": "1 H at 2.35 Å (bonded to another atom) and 2 Hg at 2.59 and 2.88 Å (Hg–Cl–Hg 100°)", "Cl2": "1 Hg at 2.45 Å"}, "shortest_distances_of_other_pairs_Å": {"Hg–C": 3.12}, "lowest_mixture_of_other_formulas": [{"formula": "NH4Cl", "space_group": "P-43m", "share_of_atoms": 0.48, "formation_energy_eV_per_atom": -0.706, "structure_is_from": "the Materials Project"}, {"formula": "C", "share_of_atoms": 0.38}, {"formula": "C3H6N6", "space_group": "P2_1/c", "share_of_atoms": 0.1, "formation_energy_eV_per_atom": -0.23}, {"formula": "Hg", "share_of_atoms": 0.04}], "energy_above_that_mixture_meV_per_atom": 244}, "measured": ["The calculation began from the structure of COD 2220538 (Yousefi et al., Acta Crystallographica E, 2009, doi:10.1107/S1600536808040294)."], "notes_on_the_results": {"notes": ["The crystal's relaxation moved far from the starting structure.", "Its volume ends 7% smaller than in the measured structure from which it began. The calculation leaves out thermal and zero-point expansion.", "Through its 2 N and 3 Cl, Hg shares an edge with 1 Hg. That count leaves out C.", "The strongest bonds, judged by their lengths, form separate Hg₂C₂₀N₆H₁₈Cl₄ groups, and the shortest contact between those is H–Cl at 2.35 Å. Between atoms other than H it is N–N at 3.23 Å.", "The formation energy is relative to solid Hg, graphite, N₂ molecules, H₂ molecules and Cl₂ molecules.", "No moments survive from a start with parallel spins.", "The band gap is indirect, from the zone-boundary point k = (0.5, 0, −0.5) to Γ. The least direct gap lies at a point near k = (0.3, 0, −0.5). Here k is in the reciprocal axes of the conventional cell."]}, "run_times": {"relaxation_and_ground_state": ["The learned potential PET-MAD, first guess at the structure, which DFT may not use (50 atoms): 56 s on 4 vCPUs (AMD EPYC).", "r²SCAN+rVV10 single point, 3 runs (50 atoms, 18 k-points): from 7 s to 14 s (spin-polarised) on 16 vCPUs (AMD EPYC), summing to 35 s.", "r²SCAN+rVV10 relaxation, 7 runs (50 atoms): from 10 s (18 k-points, 2 steps) to 41 s (18 k-points, 18 steps) on 16 vCPUs (AMD EPYC), summing to 3.0 min.", "r²SCAN+rVV10 single point with band energies, 3 runs (50 atoms, 3×3×3 k-mesh): from 11 s (bands at 15 k-points) to 33 s (bands at 97 k-points) on 16 vCPUs (AMD EPYC), summing to 57 s.", "r²SCAN+rVV10+SOC single point with band energies (50 atoms, 18 k-points, bands at 14 k-points): 21 s on 16 vCPUs (AMD EPYC).", "Together these used 82 vCPU-minutes."]}}